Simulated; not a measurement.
{"formula": "NaSr3NbO6", "space_group": "R-3c", "property": "Seebeck coefficient against doping and temperature", "of": {"carriers": "electrons"}, "method": {"name": "Boltzmann equation at a constant relaxation time, on HSE06's bands with spin–orbit coupling, as our own script fitted them to its levels and r²SCAN's", "program": "The DFT code and BoltzTraP2 26.3.1", "known_error": "In our only tests with gaps over 1 eV in r²SCAN, on three oxides and TiCoSb, whose gaps reach 2.2 eV, it fell short of all 14 measured coefficients, typically by a third."}, "notes": ["BoltzTraP2 interpolated the bands from 94 k-points that symmetry leaves distinct, and misses further points near the edges by about 3 meV.", "Each mass is that of one parabolic band with as many electrons and the same conductivity or Seebeck coefficient.", "The values without an axis are for grains of all orientations side by side.", "While one sign of carrier conducts, the coefficient depends on how the relaxation time changes with energy, and not on its length. The second set of values has scattering in proportion to the density of states, which in doped crystals missed measurements by more, nearly always falling short, and sometimes had the wrong sign.", "The highest power factor is sought among the dopings of 10¹⁷ to 10²¹ per cm³ that give the coefficient the carriers' own sign, and leave the Fermi level within 0.5 eV of the gap.", "Doping only moves the Fermi level in the static crystal's bands, which is crude at 10²¹ per cm³. Phonon drag and polarons are left out, and whether the crystal can be so doped or so heated isn't calculated.", "The remaining notes are on the crystal's structure and ground state.", "In a wide-gap oxide of Ti, V, Nb, Ta, Mo or W, the gap in r²SCAN is typically 0 to 15% below the measured edge of absorption, by our tests."], "values": {"net_doping_per_cm3": [1e+18, 1e+19, 1e+20, 1e+21], "seebeck_coefficient_microvolt_per_K": {"300 K": [-651, -454, -267, -108], "600 K": [-741, -543, -346, -154], "900 K": [-776, -578, -379, -182]}, "seebeck_coefficient_with_scattering_by_density_of_states_microvolt_per_K": {"300 K": [-517, -322, -151, -55], "600 K": [-659, -461, -269, -107], "900 K": [-723, -525, -329, -144]}, "seebeck_coefficient_by_axis_microvolt_per_K": {"a": {"300 K": [-642, -446, -259, -100], "600 K": [-733, -534, -337, -146], "900 K": [-768, -569, -371, -173]}, "c": {"300 K": [-663, -466, -277, -117], "600 K": [-751, -552, -355, -162], "900 K": [-785, -586, -388, -190]}}, "conductivity_over_relaxation_time_1e18_per_ohm_m_s": {"300 K": [0.018, 0.18, 1.7, 14], "600 K": [0.013, 0.13, 1.3, 11], "900 K": [0.0098, 0.098, 0.97, 8.7]}, "conductivity_over_relaxation_time_by_axis_1e18_per_ohm_m_s": {"a": {"300 K": [0.015, 0.15, 1.4, 11], "600 K": [0.01, 0.1, 0.99, 8.4], "900 K": [0.0074, 0.074, 0.73, 6.4]}, "c": {"300 K": [0.023, 0.23, 2.3, 20], "600 K": [0.019, 0.19, 1.8, 17], "900 K": [0.015, 0.15, 1.5, 13]}}, "fermi_level_above_the_conduction_band_bottom_eV": {"300 K": [-0.12, -0.06, 0.01, 0.1], "600 K": [-0.31, -0.19, -0.07, 0.07], "900 K": [-0.53, -0.35, -0.17, 0.02]}, "conductivity_mass_in_electron_masses": {"300 K": [1.6, 1.6, 1.6, 2.0], "600 K": [2.2, 2.2, 2.2, 2.5], "900 K": [2.9, 2.9, 2.9, 3.3]}, "seebeck_mass_in_electron_masses": {"300 K": [3.4, 3.4, 3.6, 4.0], "600 K": [3.4, 3.4, 3.4, 3.2], "900 K": [3.0, 3.0, 3.0, 2.7]}, "highest_power_factor_over_relaxation_time_1e10_W_per_m_K2_s": {"300 K": 18, "600 K": 27, "900 K": 29}, "doping_at_that_power_factor_per_cm3": {"300 K": 6e+20, "600 K": 7e+20, "900 K": 9e+20}, "seebeck_coefficient_at_that_power_factor_microvolt_per_K": {"300 K": -145, "600 K": -185, "900 K": -192}, "gap_of_these_bands_eV": 4.92}, "structure": {"cell": {"a": 9.781, "c": 11.579}, "sites": [["Na", "6a", 0, 0, 0.25], ["Sr", "18e", 0.3522, 0, 0.25], ["Nb", "6b", 0, 0, 0], ["O", "36f", 0.0256, 0.1792, 0.4004]], "relaxed_in": "r²SCAN", "starting_structure": "a calculated one from the Materials Project"}, "ground_state": {"method": "r²SCAN", "program": "dft", "energy_above_hull_meV_per_atom": 0, "magnetic_order": "none"}, "notes_on_the_results": {"notes": ["The bands are r²SCAN's, corrected by a fit to HSE06's own levels at 36 k-points. Near the edges the fit misses a point that is left out of it by about 2 meV, on average.", "The bands have a gap of 4.92 eV, against a gap of 3.88 eV in r²SCAN with spin–orbit coupling.", "Within 0.3 eV of their bottom, the conduction bands have minima at Γ (one valley), at the zone-boundary point k = (0.5, 0.5, 0) (3 valleys, 0.03 eV higher), at Γ (one valley, 0.07 eV higher) and at a point near k = (0.73, 0.02, 0.02) (6 valleys, 0.27 eV higher). Here k is in the reciprocal axes of the conventional cell. Valleys with a barrier of under 15 meV between them count as one."]}, "run_times": {"this_property": ["r²SCAN+SOC single point with band energies, 5 runs (22 atoms, 32 k-points): from 12 s (bands at 6 k-points) to 44 s (bands at 53 k-points) on 16 vCPUs (AMD EPYC), summing to 2.2 min.", "Gaussian-process model of a hybrid's correction to the bands, 3 runs: 1 to 2 s each on 4 vCPUs (AMD EPYC), summing to 5 s.", "HSE06+SOC single point with band energies, 5 runs (22 atoms, 3×3×3 k-mesh, bands at 6 k-points, light settings): 87 s to 2.1 min each on 32 vCPUs, summing to 8.8 min.", "BoltzTraP2, band interpolation and Boltzmann transport (22 atoms, 22 bands, 94 irreducible k-points): 5 s on 4 vCPUs (AMD EPYC).", "BoltzTraP2, band interpolation and search for valleys (22 atoms, 22 bands, 94 irreducible k-points): 2 s on 4 vCPUs (AMD EPYC).", "Together these used 5.3 vCPU-hours."]}}